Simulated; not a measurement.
{"formula": "MgPd3O6", "space_group": "Cmmm", "property": "quasiparticle band gap", "method": {"name": "G₀W₀ from r²SCAN, without phonons or spin–orbit coupling, but for the values that name the coupling", "program": "dft", "known_error": "In our tests on nine compounds of Fe, Co, Ni, Ru or Pt without moments, whose gaps are under 3 eV, G₀W₀ from r²SCAN missed the measured gap by 0.25 eV on average, and was usually too wide."}, "notes": ["For the gap with spin–orbit coupling, each band edge is moved as the coupling moves it in r²SCAN.", "The DFT code gives the quasiparticle levels, and our own scripts extrapolate them in plane waves and k-points and interpolate them onto a denser mesh of k-points.", "Coordinates of k are in the reciprocal axes of the conventional cell."], "caution": "Some of these results are doubtful; see the notes after them.", "structure": {"cell": {"a": 7.088, "b": 9.879, "c": 3.13}, "sites": [["Mg", "2a", 0, 0, 0], ["Pd", "2b", 0.5, 0, 0], ["Pd", "4f", 0.25, 0.25, 0.5], ["O", "4j", 0, 0.1496, 0.5], ["O", "8p", 0.2104, 0.3734, 0]], "relaxed_in": "r²SCAN", "starting_structure": "a calculated one from the Open Quantum Materials Database"}, "values": {"band_gap_eV": 1.07, "gap_type": "direct, or nearly so", "valence_top_at": "near k = (0, 0.5, 0.5)", "conduction_bottom_at": "near k = (0, 0.5, 0.5)", "least_direct_gap_eV": 1.07, "numerical_error_eV": 0.06, "quasiparticle_weight_at_valence_top": 0.69, "quasiparticle_weight_at_conduction_bottom": 0.72, "gap_between_the_same_states_in_r²SCAN_eV": 0.53, "gap_between_the_same_states_with_bare_exchange_eV": 8.0, "band_gap_with_spin_orbit_eV": 1.06, "valence_top_with_spin_orbit_at": "zone-boundary point k = (0, 0, 0.5)", "conduction_bottom_with_spin_orbit_at": "zone-boundary point k = (0, 0, 0.5)", "least_direct_gap_with_spin_orbit_eV": 1.06}, "ground_state": {"method": "r²SCAN", "program": "dft", "energy_above_hull_meV_per_atom": 0, "band_gap_eV": 0.5, "magnetic_order": "none"}, "notes_on_the_results": {"notes": ["Other k-points, in another valley or along a flat band, lie so near an edge in energy that whether the gap is direct is too close to tell. Taken at face value, the valence band is about as high at the zone-boundary point k = (0, 1, 0.5) as at a point near k = (0, 0.5, 0.5), and the conduction band is 0.01 eV higher at the zone-boundary point k = (0, 0, 0.5) than at a point near k = (0, 0.5, 0.5).", "In r²SCAN the valence-band top is at the zone-boundary point k = (0, 1, 0.5), where G₀W₀'s band is too near its own top to tell which is higher.", "On 128 k-points, with the screening and the empty bands cut off at 100 eV, G₀W₀'s gap is an unconverged 0.99 eV. Extrapolating the mesh, from 64 and 128 points, changes that by +0.01 eV. Extrapolating the basis, by runs with harder PAW files and cutoffs of up to 260 eV on a coarser mesh, and by a remainder that is fitted to higher cutoffs in small cells, changes it by +0.07 eV. The numerical error is about ±0.06 eV, mostly from the basis.", "Spin–orbit coupling changes r²SCAN's gap by under 0.02 eV."]}, "run_times": {"this_property": ["G₀W₀@r²SCAN quasiparticle energies with their ground state, 4 runs (10 atoms): from 10 s (16 k-points, 299 bands, 100 eV screening cutoff) to 27 s (16 k-points, 577 bands, 165 eV screening cutoff) on 4 vCPUs, summing to 79 s.", "G₀W₀@r²SCAN quasiparticle energies with their ground state, 2 runs (10 atoms): 11 s (128 k-points, 299 bands, 100 eV screening cutoff) and 16 s (16 k-points, 1,093 bands, 260 eV screening cutoff) on 16 vCPUs.", "r²SCAN single point with band energies, 2 runs (10 atoms, 240 k-points): 8 s (bands at 29 k-points) and 10 s (bands at 1 k-point) on 4 vCPUs (Intel Xeon).", "r²SCAN+SOC single point with band energies (10 atoms, 144 k-points, with a search for the band edges over many further k-points): 15 s on 16 vCPUs (Intel Xeon).", "Together these used 18 vCPU-minutes."]}}